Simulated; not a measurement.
{"fragment": "HCOOH", "formula": "CH2O2", "covered_by": "CH3C*, 4 in the cell, or 4.0 a nm²", "face": "Rh(111)", "about": "Part of a network of reactions for the thermal atomic layer deposition of Rh on itself. The slab was cut from the crystal at rev-vdW-DF2's lattice (a = 3.811 Å), and is 6.6 Å thick, with its lowest 50% of atoms held. In rev-vdW-DF2's tests of this slab with Cl, CO and an adatom, a finer k-mesh than the energies' moved an energy of adsorption by up to 0.01 eV (0.6%), a wider cell (where the site was the same) by 0.04 eV (2.1%), and more held layers by 0.06 eV (3.0%), where the percentages are of those energies' mean size. The clean slab has no moment in rev-vdW-DF2, but r²SCAN+rVV10 has a magnetic state that is 3 meV an atom lower, which isn't used.", "method": "Plane-wave PAW DFT in our DFT code. rev-vdW-DF2 made the structures and vibrations, from starts that learned potentials proposed, and r²SCAN+rVV10, optB88-vdW and RPBE are single points on those structures. optB88-vdW is close kin to rev-vdW-DF2, so their agreement shows little. RPBE has no dispersion, so it binds large fragments too weakly, to the slab and to each other. A star marks what is adsorbed. Energies are electronic, with no zero-point energy unless they say so. PET-MAD ran with D3 dispersion. The slab is Rh64, with its lowest 32 atoms held, in a cell of 1.01 nm² by 25 Å, with a dipole correction. Its k-mesh is 2×2 shifted for structures and 3×3 shifted for energies, which are extrapolated from a Gaussian smearing of 0.2 eV. Each energy had a search for lower electronic states. rev-vdW-DF2's also tested for a magnet, and the other methods have spin only where it found one. In a bond or a structure the slab's atoms are marked (s) and the layer's (l), and z is from the slab's highest atom under the layer alone. Atoms count as bonded within 1.22 times the sum of their covalent radii plus 0.1 Å, and hollows of different stacking aren't told apart. Wavenumbers are with the slab held still, so by the reduced mass the stretch of a bond to one of its atoms is too low, by up to about half where that atom is much the lighter. The layer is held still too, so the stretch of a heavy atom's bond to one of its light atoms can be several times too low. The layer's copies are spectators, and whatever the equation names is added to them. Every structure has that same count, which stay whole on the slab but are arranged anew, and its energy is taken against the layer alone, as its own search arranged it, which needn't be the lowest way. What is added can squeeze the spectators into the rest of a small cell, which can cost more than on a wide face at this coverage. Only a metal atom that is added, bare or in a complex, may bond to spectators, and not if one of its ligands is their like. Any other bond to one counts as another species, and so as another step. Whether such a layer would form, or last at a process's temperature, isn't tested here.", "the_layer_alone_in_rev-vdW-DF2": {"copies_by_their_bonds": {"C to 3 Rh": 4}}, "known_errors": ["Against 9 binding energies of H, O and small molecules on Ru, Rh and Ir, derived from measurements, the mean absolute error was 0.33 eV (29% of the mean size) in rev-vdW-DF2, 0.49 (43%) in r²SCAN+rVV10, 0.33 (29%) in optB88-vdW and 0.29 (25%) in RPBE. In rev-vdW-DF2, all of them were too strong. RPBE's error is mostly that of NH₃ and two alkanes, which it binds too weakly or not at all. In rev-vdW-DF2, 7 differences between them of over 0.2 eV (0.61 on average) were 25% off, and 100% had the right sign. So rev-vdW-DF2 missed our pass mark (0.2 eV and 25%, with differences under 50% off and 85% right in sign). Trends between faces are barely tested. No measured case had a halogen, a precursor or a large ligand, or was on Mo or a compound.", "That check is of clean faces. Among spectators only two values were checked, water's binding among O on Ru and CO's barrier to burning among O on Rh (with 0.44 of a layer, against the measured 0.5), and the mean absolute error was 0.18 eV (20% of the mean size) in rev-vdW-DF2, 0.33 (37%) in r²SCAN+rVV10, 0.18 (21%) in optB88-vdW and 0.27 (30%) in RPBE. These are too few for a pass.", "A lower arrangement may exist. A fragment that is no step's reactant has seldom had such a start.", "Of 161 random states and tops on covered faces, a search twice as long from another seed found one lower by over 0.1 eV for 29 (18%), by 1.12 eV at most, and only a higher one for 25. It found one for 1 of the 2 that had none.", "In 14 random cases with no spin in the narrower cells, VASP's r²SCAN+rVV10 gave the saddles' heights over their two ends within 0.008 eV of this program's on average (1.0% of their mean size), and 0.04 eV at worst."], "search": "The learned potential PET-MAD relaxed 56 starts, and then 48 changes to the lowest. Another learned potential relaxed the lowest again. DFT relaxed 5 of the proposed structures.", "reaction": "HCOOH(g) → HCOOH*", "its_energy_eV": {"covered": {"rev-vdW-DF2": -0.74, "r²SCAN+rVV10": -0.91, "optB88-vdW": -0.81, "RPBE": 0.06, "range": "0.97 eV, 154% of their mean size (0.17 eV without RPBE)", "signs": "differ, but only by RPBE's"}, "clean": {"rev-vdW-DF2": -0.74, "r²SCAN+rVV10": -0.93, "optB88-vdW": -0.77, "RPBE": -0.09}}, "rise_from_the_clean_face_eV": {"rev-vdW-DF2": 0.0, "r²SCAN+rVV10": 0.02, "optB88-vdW": -0.04, "RPBE": 0.14, "range": "0.18 eV, of values near zero (0.06 eV without RPBE)", "signs": "differ, but only by RPBE's"}, "in_rev-vdW-DF2": {"bonded": "O to 1 Rh", "bonded_on_the_clean_face": "O to 1 Rh", "bonds_to_the_slab_Å": {"O1–Rh(s)": [2.2]}, "own_bonds_Å": {"O1–C2": 1.23, "C2–H3": 1.1, "C2–O4": 1.31, "O4–H5": 1.04}, "bader_charge_e": -0.07, "bader_charges_e": {"O1": -1.12, "C2": 1.57, "H3": 0.08, "O4": -1.11, "H5": 0.52}, "work_function_eV": {"the_layer_alone": 4.1, "with_it": 3.79}, "wavenumbers_cm-1": "69 78 89 153 221 256 659 694 962 1155 1284 1349 1603 2551 2970", "to_the_nearest_spectators_Å": ["O4–H(l) 2.98", "O1–H(l) 3.16", "O4–C(l) 3.30"], "structure_Å": "O1 0.00 0.00 2.21; C2 0.14 0.86 3.09; H3 0.20 0.56 4.15; O4 0.22 2.16 2.93; H5 0.12 2.39 1.92; Rh(s) -0.03 0.26 0.03; H(l) 3.17 1.71 3.05; H(l) -0.45 -3.02 3.03; C(l) -2.83 3.40 2.69"}, "doubts": ["Some of these results are doubtful; see the notes after them."], "notes_on_the_results": {"doubts": ["In rev-vdW-DF2 1 of 5 starts of HCOOH* on the clean face didn't stay as they were. The lowest of those became COOH* + H*, 0.43 eV below the given state, which may be short-lived."]}, "run_times": ["a search for a fragment's layers with the learned potential PET-MAD (124 atoms): 2,012 s on 16 vCPUs (AMD EPYC).", "anneals by molecular dynamics, and relaxations with a learned potential, and not DFT (84 atoms): 97 s on one shared H100.", "relaxations with a learned potential, and not DFT, 2 runs (84 to 89 atoms): 2 s each on one shared H100.", "rev-vdW-DF2 relaxation of a slab in our DFT code, 9 runs (84 to 89 atoms): 39 to 477 s each on 16 vCPUs (AMD EPYC, Intel Xeon).", "rev-vdW-DF2 single point on a slab in our DFT code, with a search for lower electronic states, 4 runs (84 to 89 atoms): 53 to 530 s each on 16 vCPUs (AMD EPYC, Intel Xeon).", "a search for a fragment's poses with the learned potential PET-MAD (69 atoms): 564 s on 16 vCPUs (AMD EPYC).", "a search for a fragment's poses among spectators with the learned potential PET-MAD (89 atoms): 304 s on 16 vCPUs (AMD EPYC).", "r²SCAN+rVV10 single point on a slab in our DFT code, with a search for lower electronic states, 2 runs (84 to 89 atoms): 139 to 142 s each on 16 vCPUs (AMD EPYC).", "optB88-vdW single point on a slab in our DFT code, with a search for lower electronic states, 2 runs (84 to 89 atoms): 175 to 190 s each on 16 vCPUs (Intel Xeon).", "RPBE single point on a slab in our DFT code, with a search for lower electronic states, 2 runs (84 to 89 atoms): 73 to 162 s each on 16 vCPUs (Intel Xeon).", "rev-vdW-DF2 force constants of an adsorbate by finite differences in our DFT code (89 atoms): 880 s on 16 vCPUs (Intel Xeon)."]}